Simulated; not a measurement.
{"series": "A molecule parts over two of the surface's atoms (the etchant: HBr; the proton's relay: none; the atoms to which its halves are drawn: a cation and N)", "what_changes": "the surface and its site", "about": "These values are gathered from the members' own records, and the series may have further members that aren't given here. A pair of members is compared in the methods that have both. The methods disagree on it if two put it in opposite orders, each by more than any stated margin, and it's otherwise too close to tell if one is within that margin. Signs are counted likewise. A percentage is null where the mean size is within the margin. Agreement between methods doesn't show that they're right.", "quantities": [{"quantity": "the largest rise on the whole way from the reactants to the products, any desorption included, in eV", "methods_and_checks": [{"for": ["bare TiN(100); Ti and N", "bare ZrN(100); Zr and N", "bare cubic TaN(100), distorted; Ta and N", "bare tetragonal W₂N(001), of the β-Mo₂N type; W and N", "bare β-Mo₂N(001); Mo and N"], "about": "Plane-wave PAW DFT on slabs in the DFT code, with no zero-point terms. A learned potential proposed the structures, r²SCAN+rVV10 converged them, and any other method is a single point on those. This sort of step hasn't been checked against measurements. Where 17 saddles from the same search were set against experiments, mostly for small molecules on silicon and metals, r²SCAN+rVV10's energy from the gas was off by 0.38 eV on average (70% of their mean size), and too low in 16. In a related check of 14 measured bonds of H, O, Cl and I atoms to metals, r²SCAN+rVV10 overbound by a mean 12% (28% in the four with a halogen), where RPBE erred by 5%. RPBE has no dispersion term, so can put a state that dispersion binds, as it does a large adsorbed molecule, far too high. The methods' agreement is therefore also counted without it."}, {"for": ["bare β-Si₃N₄(0001); Si and N"], "about": "Plane-wave PAW DFT on slabs in the DFT code, with no zero-point terms. A learned potential proposed the structures, r²SCAN+rVV10 converged them, and any other method is a single point on those. This sort of step hasn't been checked against measurements. Where 17 saddles from the same search were set against experiments, mostly for small molecules on silicon and metals, r²SCAN+rVV10's energy from the gas was off by 0.38 eV on average (70% of their mean size), and too low in 16. RPBE has no dispersion term, so can put a state that dispersion binds, as it does a large adsorbed molecule, far too high. The methods' agreement is therefore also counted without it."}], "members": [{"member": "bare TiN(100); Ti and N", "note": "No saddle was found. Its own record lists a doubt.", "r²SCAN+rVV10": 0.0}, {"member": "bare ZrN(100); Zr and N", "note": "No saddle was found. Its own record lists a doubt.", "r²SCAN+rVV10": 0.0}, {"member": "bare cubic TaN(100), distorted; Ta and N", "note": "No saddle was found. Its own record lists a doubt.", "r²SCAN+rVV10": 0.0}, {"member": "bare tetragonal W₂N(001), of the β-Mo₂N type; W and N", "note": "No saddle was found. Its own record lists a doubt.", "r²SCAN+rVV10": 0.0}, {"member": "bare β-Mo₂N(001); Mo and N", "note": "Its own record lists a doubt.", "r²SCAN+rVV10": 0.02, "rev-vdW-DF2": 0.04, "RPBE": 0.1}, {"member": "bare β-Si₃N₄(0001); Si and N", "note": "A path with no barrier was found. The rise from the adsorbed complex is unknown."}]}, {"quantity": "the reaction energy, in eV", "methods_and_checks": [{"for": ["bare TiN(100); Ti and N", "bare ZrN(100); Zr and N", "bare cubic TaN(100), distorted; Ta and N", "bare tetragonal W₂N(001), of the β-Mo₂N type; W and N", "bare β-Mo₂N(001); Mo and N"], "about": "Plane-wave PAW DFT on slabs in the DFT code, with no zero-point terms. A learned potential proposed the structures, r²SCAN+rVV10 converged them, and any other method is a single point on those. This sort of step hasn't been checked against measurements. Where 17 saddles from the same search were set against experiments, mostly for small molecules on silicon and metals, r²SCAN+rVV10's energy from the gas was off by 0.38 eV on average (70% of their mean size), and too low in 16. In a related check of 14 measured bonds of H, O, Cl and I atoms to metals, r²SCAN+rVV10 overbound by a mean 12% (28% in the four with a halogen), where RPBE erred by 5%. RPBE has no dispersion term, so can put a state that dispersion binds, as it does a large adsorbed molecule, far too high. The methods' agreement is therefore also counted without it."}, {"for": ["bare β-Si₃N₄(0001); Si and N"], "about": "Plane-wave PAW DFT on slabs in the DFT code, with no zero-point terms. A learned potential proposed the structures, r²SCAN+rVV10 converged them, and any other method is a single point on those. This sort of step hasn't been checked against measurements. Where 17 saddles from the same search were set against experiments, mostly for small molecules on silicon and metals, r²SCAN+rVV10's energy from the gas was off by 0.38 eV on average (70% of their mean size), and too low in 16. RPBE has no dispersion term, so can put a state that dispersion binds, as it does a large adsorbed molecule, far too high. The methods' agreement is therefore also counted without it."}], "members": [{"member": "bare TiN(100); Ti and N", "note": "Its own record lists a doubt. Its path ends as Br (on 1 Ti) + H (on 1 N).", "r²SCAN+rVV10": -1.58, "rev-vdW-DF2": -1.32, "RPBE": -0.87}, {"member": "bare ZrN(100); Zr and N", "note": "Its own record lists a doubt. Its path ends as Br (on 1 Zr) + H (on 1 N).", "r²SCAN+rVV10": -2.1, "rev-vdW-DF2": -1.8, "RPBE": -1.39}, {"member": "bare cubic TaN(100), distorted; Ta and N", "note": "Its own record lists a doubt. Its path ends as Br (on 1 Ta) + H (on 1 N).", "r²SCAN+rVV10": -2.41, "rev-vdW-DF2": -2.11, "RPBE": -1.71}, {"member": "bare tetragonal W₂N(001), of the β-Mo₂N type; W and N", "note": "Its own record lists a doubt. Its path ends as Br (on 2 W) + H (on 1 W).", "r²SCAN+rVV10": -3.16, "rev-vdW-DF2": -2.73, "RPBE": -2.13}, {"member": "bare β-Mo₂N(001); Mo and N", "note": "Its own record lists a doubt. Its path ends as Br (on 2 Mo) + H (on 1 N).", "r²SCAN+rVV10": -2.03, "rev-vdW-DF2": -1.77, "RPBE": -1.19}, {"member": "bare β-Si₃N₄(0001); Si and N", "note": "Its own record lists a doubt. Its path ends as Br (on 1 Si) + H (on 1 N).", "r²SCAN+rVV10": -3.55, "HSE06-D3(BJ)": -3.68, "rev-vdW-DF2": -3.28, "RPBE": -2.79, "ωB97M-V": -3.57}], "agreement": {"margin": 0.03, "all methods but RPBE": {"on_each_member's_sign": {"agree": 6, "disagree": 0}, "on_each_pair's_order": {"agree": 14, "disagree": 0, "too_close_to_tell": 1}}, "all methods": {"on_each_member's_sign": {"agree": 6, "disagree": 0}, "on_each_pair's_order": {"agree": 14, "disagree": 0, "too_close_to_tell": 1}}, "rev-vdW-DF2 against r²SCAN+rVV10": {"on_each_member's_sign": {"agree": 6, "disagree": 0}, "on_each_pair's_order": {"agree": 14, "disagree": 0, "too_close_to_tell": 1}, "mean_difference": 0.303, "mean_absolute_difference_as_percent_of_the_mean_size": 12.3, "mean_absolute_difference_in_changes_between_members_as_percent_of_their_mean_size": 7.4}, "RPBE against r²SCAN+rVV10": {"on_each_member's_sign": {"agree": 6, "disagree": 0}, "on_each_pair's_order": {"agree": 15, "disagree": 0}, "mean_difference": 0.792, "mean_absolute_difference_as_percent_of_the_mean_size": 32.0, "mean_absolute_difference_in_changes_between_members_as_percent_of_their_mean_size": 15.4}}}, {"quantity": "the adsorption energy, in eV", "methods_and_checks": [{"for": ["bare β-Mo₂N(001); Mo and N"], "about": "Plane-wave PAW DFT on slabs in the DFT code, with no zero-point terms. A learned potential proposed the structures, r²SCAN+rVV10 converged them, and any other method is a single point on those. This sort of step hasn't been checked against measurements. Where 17 saddles from the same search were set against experiments, mostly for small molecules on silicon and metals, r²SCAN+rVV10's energy from the gas was off by 0.38 eV on average (70% of their mean size), and too low in 16. In a related check of 14 measured bonds of H, O, Cl and I atoms to metals, r²SCAN+rVV10 overbound by a mean 12% (28% in the four with a halogen), where RPBE erred by 5%. RPBE has no dispersion term, so can put a state that dispersion binds, as it does a large adsorbed molecule, far too high. The methods' agreement is therefore also counted without it."}, {"for": ["bare β-Si₃N₄(0001); Si and N"], "about": "Plane-wave PAW DFT on slabs in the DFT code, with no zero-point terms. A learned potential proposed the structures, r²SCAN+rVV10 converged them, and any other method is a single point on those. This sort of step hasn't been checked against measurements. Where 17 saddles from the same search were set against experiments, mostly for small molecules on silicon and metals, r²SCAN+rVV10's energy from the gas was off by 0.38 eV on average (70% of their mean size), and too low in 16. RPBE has no dispersion term, so can put a state that dispersion binds, as it does a large adsorbed molecule, far too high. The methods' agreement is therefore also counted without it."}], "members": [{"member": "bare β-Mo₂N(001); Mo and N", "note": "Its own record lists a doubt.", "r²SCAN+rVV10": -0.52, "rev-vdW-DF2": -0.43, "RPBE": 0.07}, {"member": "bare β-Si₃N₄(0001); Si and N", "note": "Its own record lists a doubt.", "r²SCAN+rVV10": -0.87, "HSE06-D3(BJ)": -0.95, "rev-vdW-DF2": -0.79, "RPBE": -0.28, "ωB97M-V": -0.83}], "agreement": {"margin": 0.03, "all methods but RPBE": {"on_each_member's_sign": {"agree": 2, "disagree": 0}, "on_each_pair's_order": {"agree": 1, "disagree": 0}}, "all methods": {"on_each_member's_sign": {"agree": 1, "disagree": 1}, "on_each_pair's_order": {"agree": 1, "disagree": 0}}, "rev-vdW-DF2 against r²SCAN+rVV10": {"on_each_member's_sign": {"agree": 2, "disagree": 0}, "on_each_pair's_order": {"agree": 1, "disagree": 0}, "mean_difference": 0.085, "mean_absolute_difference_as_percent_of_the_mean_size": 12.2, "mean_absolute_difference_in_changes_between_members_as_percent_of_their_mean_size": 2.9}, "RPBE against r²SCAN+rVV10": {"on_each_member's_sign": {"agree": 1, "disagree": 1}, "on_each_pair's_order": {"agree": 1, "disagree": 0}, "mean_difference": 0.59, "mean_absolute_difference_as_percent_of_the_mean_size": 84.9, "mean_absolute_difference_in_changes_between_members_as_percent_of_their_mean_size": 0.0}}}]}